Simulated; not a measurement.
{"formula": "Ba2Ag3AlSn4", "space_group": "P-4m2", "property": "electric field gradients and quadrupole couplings", "method": {"name": "r²SCAN", "program": "dft", "known_error": "In our tests on 74 crystals, 83 quadrupole couplings of various elements lay typically 10% from the measured ones, and within 25% four times in five, though small ones can be far off."}, "notes": ["The gradients are for atoms at rest. Vzz is the tensor's principal value of largest size. A coupling is the size of eQVzz/h, for the isotope's tabulated quadrupole moment Q (Stone, IAEA, INDC(NDS)-0833, 2021). A site's number counts its element's sites in the structure's order.", "Spin–orbit coupling is left out, which can move the gradients at and beside Sn. In our tests it moved some heavy elements' by next to nothing, and Bi's in Bi₂Se₃ by over half."], "caution": "Some of these results are doubtful; see the notes after them.", "values": {"sites": {"Ba": {"Vzz_1e21_V_per_m2": 3.83, "asymmetry": 0.74, "isotope": "137Ba", "quadrupole_coupling_size_MHz": 21.9, "highest_NQR_line_MHz": 11.9}, "Ag1": {"Vzz_1e21_V_per_m2": -4.18, "asymmetry": 0.0}, "Ag2": {"Vzz_1e21_V_per_m2": -4.44, "asymmetry": 0.1}, "Al": {"Vzz_1e21_V_per_m2": -1.29, "asymmetry": 0.0, "Vzz_axis": "along c", "isotope": "27Al", "quadrupole_coupling_size_MHz": 4.59, "highest_NQR_line_MHz": 1.38}, "Sn1": {"Vzz_1e21_V_per_m2": -18.7, "asymmetry": 0.0}, "Sn2": {"Vzz_1e21_V_per_m2": -18.5, "asymmetry": 0.0}, "Sn3": {"Vzz_1e21_V_per_m2": 4.02, "asymmetry": 0.11}}}, "structure": {"cell": {"a": 4.7, "c": 12.071}, "sites": [["Ba", "2g", 0, 0.5, 0.2464], ["Ag", "1a", 0, 0, 0], ["Ag", "2g", 0, 0.5, 0.638], ["Al", "1b", 0.5, 0.5, 0], ["Sn", "1c", 0.5, 0.5, 0.5], ["Sn", "1d", 0, 0, 0.5], ["Sn", "2g", 0, 0.5, 0.8686]], "relaxed_in": "r²SCAN", "starting_structure": "a calculated one from the Alexandria database"}, "ground_state": {"method": "r²SCAN", "program": "dft", "energy_above_hull_meV_per_atom": 15, "magnetic_order": "none"}, "notes_on_the_results": {"notes": ["By Löwdin's projections, Al's p orbital along the axis of Vzz holds 0.72 electrons, and the two across it 0.69 each on average. These counts move charge from anions to cations, so they compare only between sites with like neighbours, and to about 0.03 electron. In our tests an imbalance of under 0.2 electron followed the gradient poorly.", "At Ba, Ag1, Ag2, Sn1, Sn2 and Sn3, a coarser mesh of k-points may change the gradient by up to a quarter, or by 0.04 × 10²¹ V/m² where it is small."]}, "run_times": {"this_property": ["r²SCAN single point with electric field gradients, 2 runs (10 atoms): 19 s (726 k-points) and 29 s (1,568 k-points) on 16 vCPUs (AMD EPYC).", "r²SCAN single point (10 atoms, 324 k-points): 47 s on 4 vCPUs (AMD EPYC).", "Together these used 16 vCPU-minutes."]}}